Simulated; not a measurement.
{"series": "Core levels after a step on α-cristobalite SiO₂(101) with 4.9 single silanols per nm²: first HfL₄ binds at O–H and loses L as HL; and in this step H₂ replaces the grafted group's L with H, releasing HL", "what_changes": "the ligand L", "about": "These values are gathered from the members' own records, and the series may have further members that aren't given here. A pair of members is compared in the methods that have both. The methods disagree on it if two put it in opposite orders, each by more than any stated margin, and it's otherwise too close to tell if one is within that margin. Signs are counted likewise. A percentage is null where the mean size is within the margin. Agreement between methods doesn't show that they're right.", "quantities": [{"quantity": "Hf 4f7/2 binding energy from the clean face's vacuum level, in eV", "methods_and_checks": ["Plane-wave PAW DFT in VASP 6.6.1, as the difference of total energies with and without a core hole, corrected on a surface for the hole's periodic images. Each functional takes the same structure, which r²SCAN+rVV10 in our DFT code relaxed, mostly from a learned potential's proposal. Each element's binding energies are tied to one measured line, so the functionals' agreement on their size shows little, and it's their changes between members that test them. The runs have a frozen core, and on our test molecules r²SCAN's 2p shifts of Al, Si, P and S were on average 6 to 7% larger than all-electron PySCF's, by up to 0.6 eV, and some metals' were off by as large a share or more. A small shift whose initial- and final-state parts nearly cancel can be off by a larger one. A member with unlike atoms of an element gives the sort that its note names. Unless the quantity names an element, that atom can be of another element from one member to the next, as the one that binds comes first. Outside metals each face has its own zero, its vacuum level, so a change of binding energy between faces includes that of their potentials, and spectra wouldn't show it as it stands. Members can differ in their site and coverage, and their own records have the known errors."], "members": [{"member": "Cl", "note": "4f7/2 of Hf in Cl2HHf, bonded to H and 2 Cl, and to 2 O of the surface; its sort is unchecked against measurements", "r²SCAN": 22.78, "HSE06": 22.76, "PBEsol": 22.42}, {"member": "NEtMe", "note": "4f7/2 of Hf in C6H17HfN2, bonded to H and 2 N, and to 2 O of the surface; its sort is unchecked against measurements", "r²SCAN": 20.95, "HSE06": 20.93, "PBEsol": 20.66}], "agreement": {"margin": 0.1, "all methods": {"on_each_member's_sign": {"agree": 2, "disagree": 0}, "on_each_pair's_order": {"agree": 1, "disagree": 0}}, "HSE06 against r²SCAN": {"on_each_member's_sign": {"agree": 2, "disagree": 0}, "on_each_pair's_order": {"agree": 1, "disagree": 0}, "mean_difference": -0.02, "mean_absolute_difference_as_percent_of_the_mean_size": 0.1, "mean_absolute_difference_in_changes_between_members_as_percent_of_their_mean_size": 0.0}, "PBEsol against r²SCAN": {"on_each_member's_sign": {"agree": 2, "disagree": 0}, "on_each_pair's_order": {"agree": 1, "disagree": 0}, "mean_difference": -0.325, "mean_absolute_difference_as_percent_of_the_mean_size": 1.5, "mean_absolute_difference_in_changes_between_members_as_percent_of_their_mean_size": 3.8}}}, {"quantity": "shift from the substrate's own line, of a surface atom that the species has changed, in eV", "methods_and_checks": ["Plane-wave PAW DFT in VASP 6.6.1, as the difference of total energies with and without a core hole, corrected on a surface for the hole's periodic images. Each functional takes the same structure, which r²SCAN+rVV10 in our DFT code relaxed, mostly from a learned potential's proposal. Each element's binding energies are tied to one measured line, so the functionals' agreement on their size shows little, and it's their changes between members that test them. The runs have a frozen core, and on our test molecules r²SCAN's 2p shifts of Al, Si, P and S were on average 6 to 7% larger than all-electron PySCF's, by up to 0.6 eV, and some metals' were off by as large a share or more. A small shift whose initial- and final-state parts nearly cancel can be off by a larger one. A member with unlike atoms of an element gives the sort that its note names. Unless the quantity names an element, that atom can be of another element from one member to the next, as the one that binds comes first. Outside metals each face has its own zero, its vacuum level, so a change of binding energy between faces includes that of their potentials, and spectra wouldn't show it as it stands. Members can differ in their site and coverage, and their own records have the known errors."], "members": [{"member": "Cl", "note": "1s of surface O bonded to Si, and to Hf of the species; its sort is unchecked against measurements", "r²SCAN": -0.72, "HSE06": -0.73, "PBEsol": -0.66}, {"member": "NEtMe", "note": "1s of surface O bonded to Si, and to Hf of the species; its sort is unchecked against measurements", "r²SCAN": -1.47, "HSE06": -1.48, "PBEsol": -1.41}], "agreement": {"margin": 0.1, "all methods": {"on_each_member's_sign": {"agree": 2, "disagree": 0}, "on_each_pair's_order": {"agree": 1, "disagree": 0}}, "HSE06 against r²SCAN": {"on_each_member's_sign": {"agree": 2, "disagree": 0}, "on_each_pair's_order": {"agree": 1, "disagree": 0}, "mean_difference": -0.01, "mean_absolute_difference_as_percent_of_the_mean_size": 0.9, "mean_absolute_difference_in_changes_between_members_as_percent_of_their_mean_size": 0.0}, "PBEsol against r²SCAN": {"on_each_member's_sign": {"agree": 2, "disagree": 0}, "on_each_pair's_order": {"agree": 1, "disagree": 0}, "mean_difference": 0.06, "mean_absolute_difference_as_percent_of_the_mean_size": 5.5, "mean_absolute_difference_in_changes_between_members_as_percent_of_their_mean_size": 0.0}}}]}